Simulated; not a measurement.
{"formula": "InPS4", "space_group": "I-4", "property": "electric field gradients and quadrupole couplings", "method": {"name": "r²SCAN", "program": "dft", "known_error": "In our tests on 74 crystals, 83 quadrupole couplings of various elements lay typically 10% from the measured ones, and within 25% four times in five, though small ones can be far off."}, "notes": ["The gradients are for atoms at rest. Vzz is the tensor's principal value of largest size. A coupling is the size of eQVzz/h, for the isotope's tabulated quadrupole moment Q (Stone, IAEA, INDC(NDS)-0833, 2021).", "Spin–orbit coupling is left out, which can move the gradients at and beside In. In our tests it moved some heavy elements' by next to nothing, and Bi's in Bi₂Se₃ by over half.", "The remaining notes are on the crystal's structure and ground state.", "The gap in r²SCAN is typically 20 to 30% too narrow, by our tests."], "caution": "Some of these results are doubtful; see the notes after them.", "structure": {"cell": {"a": 5.752, "c": 9.052}, "sites": [["In", "2a", 0, 0, 0], ["P", "2c", 0, 0.5, 0.25], ["S", "8g", 0.1952, 0.2685, 0.3693]], "relaxed_in": "r²SCAN", "starting_structure": "a measured one from the Crystallography Open Database"}, "values": {"sites": {"In": {"Vzz_1e21_V_per_m2": 6.24, "asymmetry": 0.0, "Vzz_axis": "along c", "isotope": "115In", "quadrupole_coupling_size_MHz": 117, "highest_NQR_line_MHz": 19.4}, "P": {"Vzz_1e21_V_per_m2": 0.3, "asymmetry": 0.0}, "S": {"Vzz_1e21_V_per_m2": 17.1, "asymmetry": 0.91, "isotope": "33S", "quadrupole_coupling_size_MHz": 28.7, "highest_NQR_line_MHz": 16.2}}}, "ground_state": {"method": "r²SCAN", "program": "dft", "energy_above_hull_meV_per_atom": 0, "magnetic_order": "none"}, "notes_on_the_results": {"notes": ["By Löwdin's projections, In's p orbital along the axis of Vzz holds 0.47 electrons, and the two across it 0.51 each on average. These counts move charge from anions to cations, so they compare only between sites with like neighbours, and to about 0.03 electron. So small an imbalance says little about the gradient.", "Where the asymmetry is near 1, Vzz's sign and axis say little.", "The remaining notes are on the crystal's structure and ground state.", "Learned potentials relaxed some other structures of this formula and put them higher, and DFT didn't calculate them, so one may still be lower."]}, "run_times": {"this_property": ["r²SCAN single point with electric field gradients (6 atoms, 245 k-points): 9 s on 4 vCPUs (AMD EPYC).", "r²SCAN single point (6 atoms, 245 k-points): 9 s on 4 vCPUs (Intel Xeon).", "Together these used 72 vCPU-seconds."]}}